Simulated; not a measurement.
{"fragment": "Al(CH3CH(CH2)CH3)2(acac)", "formula": "AlC13H25O2", "abbreviations": {"CH3CH(CH2)CH3": "isobutyl, C4H9", "acac": "acetylacetonate, C5H7O2"}, "face": "RhAl(110)", "about": "Part of a network of reactions for the thermal atomic layer deposition of RhAl on itself. The slab was cut from the crystal at rev-vdW-DF2's lattice (a = 2.990 Å), and is 6.4 Å thick, with its lowest 50% of atoms held and Al and Rh outermost. In rev-vdW-DF2 it had the lowest surface energy of 8 endings of 5 low-index faces that aren't polar, each in its smallest cell, at chemical potentials midway between those of the film's equilibria with its two neighbouring solids. In rev-vdW-DF2's tests of this slab with Cl, CO and an adatom, a finer k-mesh than the energies' moved an energy of adsorption by up to 0.04 eV (2.3%), a wider cell (where the site was the same) by 0.009 eV (0.5%), and more held layers by 0.06 eV (3.7%), where the percentages are of those energies' mean size.", "method": "Plane-wave PAW DFT. rev-vdW-DF2 made the structures and vibrations, from starts that learned potentials proposed, and r²SCAN+rVV10, optB88-vdW and RPBE are single points on those structures. optB88-vdW is close kin to rev-vdW-DF2, so their agreement shows little, and RPBE has no dispersion, so it binds large fragments too weakly. A star marks what is adsorbed. Each fragment is alone in its cell on a clean face, where a film that grows is crowded and rough. Energies are electronic, with no zero-point energy unless they say so. The slab is Al56Rh56, with its lowest 56 atoms held, in a cell of 1.77 nm² by 27.5 Å, with a dipole correction. Its k-mesh is 2×2 shifted for structures and 2×2 shifted for energies, which are extrapolated from a Gaussian smearing of 0.2 eV. Each energy had a search for lower electronic states. rev-vdW-DF2's also tested for a magnet, and the other methods have spin only where it found one. Free molecules and solids were relaxed in rev-vdW-DF2 too, in cells and meshes of their own, and each method has one cutoff for them and the slab. Atoms count as bonded within 1.22 times the sum of their covalent radii plus 0.1 Å, and hollows of different stacking aren't told apart. Wavenumbers are with the slab held still, so by the reduced mass the stretch of a bond to one of its atoms is too low, by up to about half where that atom is much the lighter.", "search": "The learned potential PET-MAD relaxed 112 starts, which were made by docking it at random sites. It then tried 96 changes to the lowest. Another learned potential relaxed 144 more starts. DFT relaxed 4 of the proposed structures.", "known_errors": ["Against 9 binding energies of H, O and small molecules on Ru, Rh and Ir, derived from measurements, the mean absolute error was 0.33 eV (29% of the mean size) in rev-vdW-DF2, 0.49 (43%) in r²SCAN+rVV10, 0.33 (29%) in optB88-vdW and 0.29 (25%) in RPBE. In rev-vdW-DF2, all of them were too strong. RPBE's error is mostly that of NH₃ and two alkanes, which it binds too weakly or not at all. In rev-vdW-DF2, 7 differences between them of over 0.2 eV (0.61 on average) were 25% off, and 100% had the right sign. So rev-vdW-DF2 missed our pass mark (0.2 eV and 25%, with differences under 50% off and 85% right in sign). Trends between faces are barely tested. No measured case had a halogen, a precursor or a large ligand, or was on Mo or a compound.", "In all 26 whole reactions that were checked against tabulated enthalpies (of metal halides, carbonyls and RuO₄), all four methods put the way from the gaseous precursor to the film too far uphill, by a mean 1.6 to 1.9 eV a molecule (47% to 57% of the mean size). Their spread doesn't show this error, and how it's shared among the steps is unknown.", "A random 75 early fragments were searched again, about three times as hard and from another seed. In rev-vdW-DF2 that found a state over 0.1 eV lower (3% of a mean formation energy) in 6 of them, by at most 0.8 eV. The larger ones among them had had about 50 to 65 starts on PET-MAD, where later ones have 112."], "first_starts_that_became_something_else_on_PET-MAD": {"Al(CH3CH(CH2)CH3)(acac)* + CH3CH(CH2)CH3*": 3}, "adsorption_energy_eV": {"reaction": "Al(CH3CH(CH2)CH3)2(acac)(g) → Al(CH3CH(CH2)CH3)2(acac)*", "rev-vdW-DF2": -1.79, "r²SCAN+rVV10": -2.13, "optB88-vdW": -1.84, "RPBE": 1.01, "range": "3.14 eV, 186% of their mean size (0.34 eV without RPBE)", "signs": "differ, but only by RPBE's"}, "formation_energy_eV": {"reaction": "Al(solid) + 13 CH4(g) + 2 H2O(g) → Al(CH3CH(CH2)CH3)2(acac)* + 15.5 H2(g)", "rev-vdW-DF2": 6.75, "r²SCAN+rVV10": 7.64, "optB88-vdW": 6.29, "RPBE": 11.93, "range": "5.64 eV, 69% of their mean size (1.35 eV without RPBE)", "signs": "agree"}, "desorption": {"about": "Whole, by detailed balance with an ideal gas, assuming that every collision sticks with no barrier, on 15 sites a nm². It may react sooner. The adsorbate's atoms vibrate harmonically on a rigid slab, with imaginary modes and those under 50 cm⁻¹ raised to that, which understates the entropy of what is loosely bound.", "°C": [200, 300, 400], "rev-vdW-DF2_zero_point_change_on_adsorbing_eV": -0.07, "free_energy_of_adsorption_at_10_Pa_eV": {"rev-vdW-DF2": [-0.14, 0.22, 0.58], "r²SCAN+rVV10": [-0.48, -0.12, 0.24], "optB88-vdW": [-0.19, 0.17, 0.52]}, "log10_rate_constant_per_s": {"rev-vdW-DF2": [2.2, 5.6, 7.9], "r²SCAN+rVV10": [-1.4, 2.7, 5.4], "optB88-vdW": [1.6, 5.1, 7.6], "range": [3.6, 2.9, 2.5]}, "unbound_at_this_structure_or_too_weakly_bound_for_a_rate_in": ["RPBE"]}, "in_rev-vdW-DF2": {"bonded": "H to 1 Rh; C to 1 Rh (×2); O to 1 Al (×2); C to 1 Al and 1 Rh", "bonds_to_the_slab_Å": {"H16–Rh(s)": [1.91], "C32–Rh(s)": [2.18], "O33–Al(s)": [1.95], "C34–Rh(s)": [2.23], "C36–Rh(s)": [2.22], "C36–Al(s)": [2.54], "O41–Al(s)": [1.89]}, "own_bonds_Å": {"Al1–C2": 1.98, "C2–C5": 1.54, "C5–C7": 1.53, "C5–C11": 1.53, "Al1–C15": 1.97, "C15–H16": 1.15, "C15–C18": 1.54, "C18–C20": 1.53, "C18–C24": 1.53, "C28–C32": 1.51, "Al1–O33": 1.87, "C32–O33": 1.44, "C32–C34": 1.44, "C34–C36": 1.48, "C36–C37": 1.52, "Al1–O41": 1.88, "C36–O41": 1.46}, "bader_charge_e": -1.18, "bader_charges_e": {"Al1": 2.37, "C2": -0.66, "C5": 0.09, "C7": 0.03, "C11": 0.02, "C15": -0.65, "C18": 0.08, "C20": 0.0, "C24": 0.03, "C28": 0.03, "C32": 0.32, "O33": -1.39, "C34": -0.11, "C36": 0.3, "C37": 0.03, "O41": -1.39}, "work_function_eV": {"clean": 5.02, "with_it": 4.47}, "d_band_centre_of_the_bonded_atoms_when_clean_eV": -1.62, "largest_move_of_a_slab_atom_Å": 0.23, "wavenumbers_cm-1": "35 38 40 46 82 92 98 105 114 122 149 159 171 183 198 214 245 247 251 257 272 284 296 297 309 313 319 347 369 379 385 406 412 441 473 497 521 531 553 575 607 650 663 699 756 766 798 800 883 897 899 916 920 930 937 938 959 986 993 1000 1008 1011 1027 1049 1107 1122 1146 1150 1160 1162 1164 1189 1223 1249 1291 1304 1305 1312 1329 1348 1348 1351 1360 1367 1382 1383 1390 1398 1418 1421 1421 1424 1432 1441 1443 1445 1452 1454 2424 2723 2795 2869 2882 2904 2915 2922 2923 2927 2928 2933 2936 2949 2980 2986 2988 2996 2998 2998 2999 2999 3005 3016 3031", "poses_and_their_eV_above_it_on_the_structures_mesh": [["H to 1 Rh; C to 1 Rh (×2); O to 1 Al (×2); C to 1 Al and 1 Rh", 0.0], ["C to 1 Al and 1 Rh; O to 1 Al (×2); C to 1 Rh (×2)", 0.05], ["H to 1 Rh; C to 1 Rh (×2); O to 1 Al", 0.35]], "structure_Å": "Al1 0.00 0.00 3.07; C2 -0.38 0.65 4.90; H3 -1.13 1.46 4.91; H4 0.55 1.11 5.30; C5 -0.82 -0.47 5.88; H6 -0.05 -1.26 5.87; C7 -0.94 0.06 7.31; H8 0.02 0.49 7.65; H9 -1.70 0.85 7.37; H10 -1.22 -0.74 8.02; C11 -2.14 -1.12 5.45; H12 -2.10 -1.53 4.43; H13 -2.41 -1.95 6.12; H14 -2.97 -0.39 5.48; C15 0.98 -1.69 2.82; H16 1.02 -1.83 1.67; H17 0.39 -2.57 3.13; C18 2.44 -1.83 3.30; H19 2.94 -2.62 2.70; C20 3.23 -0.54 3.12; H21 4.30 -0.68 3.34; H22 3.17 -0.16 2.07; H23 2.85 0.27 3.77; C24 2.50 -2.30 4.76; H25 1.95 -3.24 4.90; H26 3.54 -2.46 5.07; H27 2.06 -1.54 5.43; C28 -3.45 1.31 2.74; H29 -3.28 1.02 3.79; H30 -4.16 0.57 2.31; H31 -3.92 2.30 2.72; C32 -2.13 1.30 2.00; O33 -1.56 -0.02 2.04; C34 -1.32 2.48 2.03; H35 -1.82 3.36 2.45; C36 0.16 2.61 1.93; C37 0.80 3.47 3.01; H38 0.36 4.48 3.01; H39 1.88 3.57 2.84; H40 0.63 3.02 4.00; O41 0.75 1.28 1.92; Rh(s) 0.63 -1.57 -0.18; Rh(s) -2.01 2.03 -0.05; Al(s) -1.82 -0.65 0.22; Al(s) 0.72 1.01 0.05; Rh(s) 0.46 3.59 -0.04"}, "run_times": ["a search for a fragment's poses with the learned potential PET-MAD (153 atoms): 2,138 s on 16 vCPUs (Intel Xeon).", "relaxations with a learned potential, and not DFT (153 atoms): 47 s on one shared H100.", "rev-vdW-DF2 relaxation of a slab, 5 runs (112 to 153 atoms): 67 to 1,368 s each on 16 vCPUs (AMD EPYC, Intel Xeon).", "rev-vdW-DF2 single point on a slab, with a search for lower electronic states, 3 runs (112 to 153 atoms): 45 to 396 s each on 16 vCPUs (AMD EPYC).", "r²SCAN+rVV10 single point on a slab, with a search for lower electronic states, 2 runs (112 to 153 atoms): 139 to 186 s each on 16 vCPUs (AMD EPYC).", "optB88-vdW single point on a slab, with a search for lower electronic states, 2 runs (112 to 153 atoms): 38 to 232 s each on 16 vCPUs (AMD EPYC, Intel Xeon).", "RPBE single point on a slab, with a search for lower electronic states, 2 runs (112 to 153 atoms): 48 to 49 s each on 16 vCPUs (AMD EPYC).", "rev-vdW-DF2 force constants of an adsorbate by finite differences in the DFT code, 7 runs (153 atoms): 977 to 3,876 s each on 16 vCPUs (AMD EPYC, Intel Xeon)."]}